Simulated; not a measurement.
{"formula": "HfTi3In2C2", "space_group": "P3m1", "property": "orbital make-up of the electronic states", "method": {"name": "r²SCAN, with Löwdin's projections of the states", "program": "our DFT code", "known_error": "In our tests on 61 crystals, our DFT code and VASP agreed within 0.05 eV on a centre and 1 point on a share nine times in ten, but another choice of orbitals often changes a share by 10 to 60% of itself, and typically moves a centre by 0.1 eV, or by 0.3 for an early metal's d and 0.7 for a metal's p."}, "notes": ["Our DFT code projects the states on free atoms' orbitals, made orthogonal by Löwdin's method, and our own script averages over energy, so counts and shares are approximate.", "A shell's centre is the mean energy of the middle 80% of its filled states, over all its element's atoms, and its marks are the means around their 10% and 90% points. Its count includes its share of the bonds, so a formally empty shell has one too.", "Energies are from the Fermi level, and states are counted down to −17 eV. A shell may have gaps between its marks, so its centre is a mean and needn't be a level. Weight in a distant band can pull a mark far out, and the centre too.", "Densities of states are of both spins, and are converged to about 5%, except beside narrow peaks and in dips. Those at the Fermi level are averaged over about 0.1 eV, so beside a steep edge they take in its tail.", "The rest of the states lies in shells that aren't named, such as most elements' outer s, or in no orbital, as between the atoms. Most metals' empty p shells aren't projected on, so their neighbours' counts and shares take in part of that weight.", "These states are calculated without spin–orbit coupling, which would split Hf 5d and In 5p."], "structure": {"cell": {"a": 3.183, "c": 14.304}, "sites": [["Hf", "1a", 0, 0, 0], ["Ti", "1a", 0, 0, 0.3452], ["Ti", "1b", "1/3", "2/3", 0.4985], ["Ti", "1b", "1/3", "2/3", 0.8356], ["In", "1a", 0, 0, 0.667], ["In", "1b", "1/3", "2/3", 0.1775], ["C", "1c", "2/3", "1/3", 0.4216], ["C", "1c", "2/3", "1/3", 0.9111]], "relaxed_in": "r²SCAN", "starting_structure": "a calculated one from the Open Quantum Materials Database"}, "values": {"filled_shells": {"Hf 5d": {"electrons_per_atom": 3.0, "centre_eV": null, "lower_mark_eV": null, "upper_mark_eV": -0.6}, "Ti 3d": {"electrons_per_atom": 2.8, "centre_eV": -2.19, "lower_mark_eV": -6.2, "upper_mark_eV": -0.4}, "In 5s": {"electrons_per_atom": 1.2, "centre_eV": -5.41, "lower_mark_eV": -8.4, "upper_mark_eV": -2.0}, "In 5p": {"electrons_per_atom": 2.3, "centre_eV": -2.73, "lower_mark_eV": null, "upper_mark_eV": -0.8}, "C 2p": {"electrons_per_atom": 3.4, "centre_eV": -3.5, "lower_mark_eV": -4.9, "upper_mark_eV": -2.5}}, "states_at_the_fermi_level_per_eV_per_atom": 0.27, "mean_states_per_eV_per_atom_in_ranges_from_the_fermi_level": {"−1.5 to 0 eV": 0.61, "−0.3 to 0 eV": 0.31, "0 to 0.3 eV": 0.27, "0 to 1.5 eV": 0.5}, "shares_at_the_fermi_level_percent": {"Ti 3d": 67, "Hf 5d": 15, "In 5p": 9, "In 5s": 3, "C 2p": 2, "the rest": 4}, "states_at_the_fermi_level_per_eV_per_atom_of_its_element": {"Hf 5d": 0.33, "Ti 3d": 0.49, "In 5s": 0.03, "In 5p": 0.099, "C 2p": 0.022}}, "ground_state": {"method": "r²SCAN", "program": "our DFT code", "energy_above_hull_meV_per_atom": 18, "magnetic_order": "none"}, "notes_on_the_results": {"notes": ["Part of Hf 5d lies far down, among the s bands, which pull its lower mark down to −8.3 eV, and can pull its centre too, which comes out at −2.83 eV, so neither is given as a value.", "Part of In 5p lies far down, among the s bands, which pull its lower mark down to −7.0 eV, so that isn't given as a value.", "Within 1.5 eV of the Fermi level the density of states, per eV and atom and averaged over about 0.1 eV, is highest (0.92) at −1.05 eV. It stays above half of that from −1.73 to −0.38 eV, which reaches beyond those 1.5 eV. Within 1.5 eV of the Fermi level it is lowest (0.27) at +0.10 eV."]}, "run_times": {"this_property": ["Our DFT code, r²SCAN single point with density of states (8 atoms, 507 k-points, 2,880-point k-mesh for the density of states): 26 s on 16 vCPUs (AMD EPYC)."]}}